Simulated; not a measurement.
{"material": "amorphous Al₀.₆Ta₀.₄O₁.₉ on monolayer WSe₂", "family": "amorphous insulators on monolayer channels", "design": {"channel": "WSe2", "host": "Al", "guest": "Ta", "share": 0.4, "nitrogen": 0}, "what": "one cell of amorphous Al₀.₆Ta₀.₄O₁.₉", "formula": "Al23Ta15O72", "method": "Quenched from the melt with the learned potential PET-MAD, which also gave the vibrations, and relaxed with its cell in r²SCAN (our DFT code). The gap with vibrations is from one snapshot, so its difference from the gap at rest is noisy. A gap is at Γ. It passes over one filled level for every 20 anions, and up to as many empty ones that are spread over fewer than ten atoms. The optical permittivity is from r²SCAN in VASP.", "check_against_measurements": {"summary": "This method failed its check, against 20 barriers for holes by photoemission on MoS₂ and WS₂ of one or more layers. A change of insulator was 1.31 eV off (root mean square), where 0.5 was allowed and predicting no change gives 1.28. The values were 1.0 eV off, and the worst, one each of TiO₂ and ZnO, 2.5 eV. Three changes of channel on silica were 0.95 eV off, against 0.57. Six conduction edges by internal photoemission were from 0.4 eV too low to 1.4 eV too high. These figures are from before hydrogen was tethered to the anions in the melt. The channel's gap, which the barrier for electrons subtracts, is unchecked, as are the density, the permittivity and the bonds.", "properties": {}}, "caveats": ["By our own rule, a cell is partly crystallised if its cations' strongest Bragg peak is over half a perfect crystal's. Glassy ones have 0.15 to 0.4 of it, and some lie between.", "The hybrid's gaps of these glasses can miss those of real films by about 2 eV either way. Silica's is 9.9 eV against a measured 8.9 (Afanas'ev and Stesmans, 2000)."], "quench_ps": 13.8, "partly_crystallised": false, "density_g_cm3": 5.045, "optical_permittivity_zz": 3.116, "gap_ev": {"r2scan": 4.565, "hse06": 5.66, "dielectric_dependent_pbe0": 7.125, "dielectric_dependent_pbe0_with_vibrations": 7.035}, "cations": {"Al": {"anions_around": 4.435, "median_bond_angstrom": 1.801}, "Ta": {"anions_around": 5.8, "median_bond_angstrom": 1.968}}, "largest_force_left_ev_angstrom": 0.039, "structure_from_learned_potential": {"lattice_angstrom": [[11.412, 0.0, 0.0], [0.0, 11.412, 0.0], [0.0, 0.0, 11.412]], "sites_fractional": [["Al", 0.6713, 0.1694, 0.2163], ["O", 0.6484, 0.1251, 0.8652], ["O", 0.1171, 0.9741, 0.4014], ["Al", 0.3053, 0.2824, 0.6896], ["O", 0.9155, 0.7542, 0.9976], ["O", 0.256, 0.5189, 0.1909], ["O", 0.7448, 0.2051, 0.3526], ["Ta", 0.6828, 0.0523, 0.4411], ["O", 0.5651, 0.5484, 0.5497], ["O", 0.1778, 0.4372, 0.4444], ["O", 0.7936, 0.87, 0.1729], ["O", 0.3407, 0.8603, 0.9652], ["O", 0.5109, 0.1521, 0.6933], ["O", 0.3564, 0.857, 0.4126], ["Ta", 0.1787, 0.0468, 0.2135], ["Al", 0.409, 0.8451, 0.2658], ["O", 0.9395, 0.4015, 0.6757], ["O", 0.7114, 0.7179, 0.5101], ["Al", 0.4565, 0.0212, 0.6276], ["Al", 0.2379, 0.4365, 0.0596], ["O", 0.5182, 0.3179, 0.915], ["Al", 0.8199, 0.3315, 0.7429], ["Al", 0.7051, 0.9813, 0.8639], ["O", 0.3331, 0.2046, 0.8225], ["Ta", 0.5883, 0.6448, 0.4154], ["O", 0.3582, 0.4204, 0.7418], ["O", 0.4789, 0.4998, 0.0245], ["O", 0.481, 0.6889, 0.9548], ["O", 0.7717, 0.3656, 0.8876], ["Ta", 0.4204, 0.5199, 0.8487], ["Ta", 0.4054, 0.2452, 0.3867], ["O", 0.1563, 0.3063, 0.6548], ["O", 0.7176, 0.627, 0.9673], ["O", 0.7763, 0.9478, 0.7274], ["Al", 0.6137, 0.2238, 0.6032], ["Al", 0.5875, 0.6091, 0.0555], ["O", 0.8556, 0.1861, 0.7817], ["Ta", 0.7984, 0.8082, 0.6133], ["O", 0.4365, 0.1023, 0.9802], ["O", 0.9102, 0.0496, 0.3387], ["O", 0.1663, 0.658, 0.3944], ["Ta", 0.0659, 0.3892, 0.5544], ["Al", 0.6389, 0.8651, 0.2143], ["O", 0.6491, 0.4654, 0.127], ["O", 0.221, 0.1048, 0.071], ["Al", 0.0757, 0.7027, 0.5139], ["Al", 0.6466, 0.499, 0.6624], ["Ta", 0.31, 0.7143, 0.0305], ["Ta", 0.9122, 0.231, 0.3089], ["O", 0.4066, 0.6575, 0.7548], ["Al", 0.2967, 0.2029, 0.9798], ["O", 0.9395, 0.2511, 0.9932], ["O", 0.5595, 0.9817, 0.5203], ["Ta", 0.7962, 0.1861, 0.9655], ["Al", 0.0515, 0.3073, 0.0722], ["Al", 0.4972, 0.1759, 0.8524], ["O", 0.5022, 0.9149, 0.1522], ["Al", 0.8895, 0.9926, 0.1847], ["O", 0.3586, 0.3215, 0.083], ["O", 0.0399, 0.567, 0.5888], ["O", 0.7896, 0.9349, 0.4864], ["O", 0.2903, 0.147, 0.3211], ["O", 0.8165, 0.0211, 0.962], ["O", 0.0668, 0.4648, 0.082], ["O", 0.6454, 0.7213, 0.1426], ["O", 0.6656, 0.2343, 0.0701], ["O", 0.5833, 0.899, 0.9194], ["O", 0.6522, 0.7592, 0.7224], ["O", 0.9717, 0.0301, 0.5939], ["O", 0.372, 0.7191, 0.1758], ["O", 0.683, 0.3483, 0.6557], ["O", 0.379, 0.3963, 0.3454], ["Ta", 0.0037, 0.6177, 0.0173], ["O", 0.0516, 0.226, 0.2104], ["O", 0.3586, 0.2653, 0.5435], ["Ta", 0.2378, 0.9178, 0.4992], ["O", 0.8695, 0.5981, 0.143], ["O", 0.2798, 0.9237, 0.2133], ["O", 0.5572, 0.1965, 0.4619], ["O", 0.7822, 0.5366, 0.7285], ["O", 0.1779, 0.3105, 0.9839], ["O", 0.4231, 0.616, 0.3817], ["O", 0.1743, 0.7987, 0.5873], ["O", 0.9847, 0.5623, 0.8654], ["O", 0.9537, 0.8008, 0.4915], ["O", 0.5849, 0.5138, 0.8056], ["O", 0.692, 0.5576, 0.3305], ["O", 0.4488, 0.9059, 0.7274], ["Al", 0.9641, 0.959, 0.4592], ["Al", 0.4582, 0.955, 0.0116], ["O", 0.5289, 0.2453, 0.2336], ["O", 0.3109, 0.034, 0.5857], ["O", 0.8252, 0.1339, 0.1551], ["O", 0.2815, 0.5509, 0.9522], ["Al", 0.7749, 0.4952, 0.2143], ["O", 0.7432, 0.14, 0.5807], ["Al", 0.8549, 0.0769, 0.6735], ["Al", 0.9379, 0.5665, 0.715], ["Ta", 0.2771, 0.542, 0.3485], ["Al", 0.7289, 0.5115, 0.8738], ["O", 0.65, 0.0208, 0.2768], ["O", 0.8606, 0.3723, 0.245], ["O", 0.5602, 0.7978, 0.3349], ["O", 0.1442, 0.7044, 0.0423], ["Al", 0.7926, 0.7287, 0.0853], ["O", 0.9785, 0.287, 0.4527], ["O", 0.9024, 0.7201, 0.6958], ["Ta", 0.5271, 0.3423, 0.0799], ["Ta", 0.5155, 0.7809, 0.8016], ["O", 0.0389, 0.9751, 0.1636]]}, "structure_after_r2scan": {"lattice_angstrom": [[11.424, -0.025, 0.107], [-0.025, 11.439, 0.063], [0.107, 0.063, 11.302]], "sites_fractional": [["Al", 0.6715, 0.1691, 0.2159], ["O", 0.6499, 0.1235, 0.867], ["O", 0.1171, 0.9785, 0.3999], ["Al", 0.3051, 0.2862, 0.69], ["O", 0.9159, 0.752, 0.9956], ["O", 0.2582, 0.523, 0.1836], ["O", 0.7435, 0.204, 0.352], ["Ta", 0.6811, 0.0492, 0.4413], ["O", 0.563, 0.5481, 0.5533], ["O", 0.1808, 0.4405, 0.4414], ["O", 0.7929, 0.8679, 0.1723], ["O", 0.3413, 0.8569, 0.972], ["O", 0.5138, 0.1526, 0.6938], ["O", 0.355, 0.8638, 0.4185], ["Ta", 0.1768, 0.0452, 0.2146], ["Al", 0.4071, 0.8466, 0.271], ["O", 0.9394, 0.4033, 0.6749], ["O", 0.7167, 0.7124, 0.512], ["Al", 0.4533, 0.0248, 0.6301], ["Al", 0.2365, 0.4357, 0.0572], ["O", 0.523, 0.3136, 0.9158], ["Al", 0.8207, 0.3294, 0.741], ["Al", 0.706, 0.9807, 0.8664], ["O", 0.3354, 0.2065, 0.822], ["Ta", 0.5911, 0.643, 0.4174], ["O", 0.3589, 0.4233, 0.7415], ["O", 0.4783, 0.499, 0.0216], ["O", 0.4797, 0.6892, 0.9572], ["O", 0.7715, 0.3652, 0.8858], ["Ta", 0.4194, 0.5253, 0.8457], ["Ta", 0.4047, 0.2457, 0.384], ["O", 0.1567, 0.3099, 0.6552], ["O", 0.717, 0.6271, 0.9658], ["O", 0.7776, 0.9466, 0.7291], ["Al", 0.6157, 0.2252, 0.6002], ["Al", 0.586, 0.6081, 0.0557], ["O", 0.8564, 0.1847, 0.7788], ["Ta", 0.8, 0.8061, 0.6144], ["O", 0.4351, 0.0998, 0.9805], ["O", 0.9078, 0.05, 0.3375], ["O", 0.1709, 0.6615, 0.3899], ["Ta", 0.0671, 0.391, 0.5529], ["Al", 0.6381, 0.8633, 0.2156], ["O", 0.647, 0.4647, 0.1276], ["O", 0.2193, 0.1053, 0.0705], ["Al", 0.0771, 0.7046, 0.5098], ["Al", 0.6491, 0.4984, 0.6617], ["Ta", 0.3088, 0.711, 0.0392], ["Ta", 0.912, 0.2305, 0.3101], ["O", 0.4079, 0.6632, 0.7525], ["Al", 0.2962, 0.2036, 0.9788], ["O", 0.9404, 0.2524, 0.9884], ["O", 0.5568, 0.9802, 0.5231], ["Ta", 0.7979, 0.1848, 0.966], ["Al", 0.05, 0.307, 0.0699], ["Al", 0.4994, 0.1742, 0.8529], ["O", 0.5021, 0.9143, 0.1562], ["Al", 0.8884, 0.9918, 0.1821], ["O", 0.357, 0.3207, 0.0809], ["O", 0.0412, 0.5681, 0.5848], ["O", 0.7883, 0.9327, 0.4871], ["O", 0.2893, 0.1465, 0.3231], ["O", 0.8179, 0.0195, 0.9627], ["O", 0.0658, 0.4637, 0.0825], ["O", 0.6433, 0.7193, 0.1443], ["O", 0.6675, 0.2361, 0.0709], ["O", 0.5839, 0.8984, 0.9239], ["O", 0.6519, 0.7624, 0.7231], ["O", 0.9715, 0.0275, 0.5913], ["O", 0.369, 0.7188, 0.1868], ["O", 0.6864, 0.3484, 0.6523], ["O", 0.378, 0.3955, 0.3363], ["Ta", 0.0038, 0.6169, 0.0167], ["O", 0.0507, 0.2246, 0.2088], ["O", 0.3596, 0.2685, 0.5431], ["Ta", 0.2343, 0.9246, 0.5036], ["O", 0.8675, 0.5959, 0.1425], ["O", 0.2793, 0.9244, 0.2152], ["O", 0.556, 0.1946, 0.4614], ["O", 0.7826, 0.5396, 0.7265], ["O", 0.1779, 0.311, 0.9816], ["O", 0.4264, 0.6123, 0.3846], ["O", 0.17, 0.8013, 0.5877], ["O", 0.9862, 0.5619, 0.864], ["O", 0.955, 0.8005, 0.4853], ["O", 0.5853, 0.5124, 0.806], ["O", 0.6946, 0.5526, 0.3339], ["O", 0.4477, 0.9112, 0.7339], ["Al", 0.9631, 0.9578, 0.456], ["Al", 0.4566, 0.9537, 0.0154], ["O", 0.5273, 0.2411, 0.233], ["O", 0.3071, 0.0374, 0.5936], ["O", 0.8255, 0.133, 0.1526], ["O", 0.2808, 0.5523, 0.9507], ["Al", 0.7729, 0.4912, 0.2136], ["O", 0.7428, 0.1379, 0.5791], ["Al", 0.8546, 0.0752, 0.6715], ["Al", 0.9391, 0.5674, 0.7132], ["Ta", 0.2803, 0.5455, 0.3434], ["Al", 0.7287, 0.511, 0.8733], ["O", 0.6508, 0.0196, 0.2759], ["O", 0.8595, 0.3693, 0.2412], ["O", 0.5609, 0.7979, 0.3409], ["O", 0.143, 0.7044, 0.0461], ["Al", 0.7913, 0.7269, 0.0847], ["O", 0.9785, 0.289, 0.4521], ["O", 0.907, 0.7215, 0.6957], ["Ta", 0.5257, 0.3416, 0.0788], ["Ta", 0.515, 0.7851, 0.8046], ["O", 0.038, 0.9735, 0.1642]]}, "run_times": ["r²SCAN and HSE06 on the channel in our DFT code, 2 runs (3 to 12 atoms): 24 to 45 s each on 16 vCPUs (AMD EPYC, Intel Xeon).", "melt, quench and vibrations of the glass with PET-MAD, 6 runs (110 atoms): 2,132 to 2,252 s each on 4 vCPUs (AMD EPYC).", "r²SCAN relaxation of the glass in our DFT code, 6 runs (110 atoms): 205 to 323 s each on 16 vCPUs (AMD EPYC, Intel Xeon).", "levels of the glass in our DFT code, once with HSE06 and twice with dielectric-dependent PBE0, 6 runs (110 atoms): 183 to 778 s each on 16 vCPUs (AMD EPYC, Intel Xeon).", "melt and quench of the film with PET-MAD, 16 runs (140 atoms): 968 to 2,696 s each on 4 vCPUs (AMD EPYC, Intel Xeon).", "relaxation of the sheet on the film with PET-MAD and D3, 16 runs (176 atoms): 265 to 704 s each on 4 vCPUs (AMD EPYC, Intel Xeon).", "r²SCAN+rVV10 relaxation of the stack in our DFT code, 16 runs (176 atoms): 73 to 151 s each on 16 vCPUs (AMD EPYC, Intel Xeon)."]}